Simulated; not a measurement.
{"formula": "Hg3S2Cl2", "space_group": "I2_13", "property": "electric field gradients and quadrupole couplings", "method": {"name": "r²SCAN+rVV10", "program": "dft", "known_error": "These runs use's own PAW data, which differ from the ground state's."}, "notes": ["The gradients are for atoms at rest. Vzz is the tensor's principal value of largest size. A coupling is the size of eQVzz/h, for the isotope's tabulated quadrupole moment Q (Stone, IAEA, INDC(NDS)-0833, 2021).", "Spin–orbit coupling is left out, which can move the gradients at and beside Hg. In our tests it moved some heavy elements' by next to nothing, and Bi's in Bi₂Se₃ by over half.", "We haven't compared a gradient at Hg with measurement, so the known error doesn't cover it.", "The remaining notes are on the crystal's structure and ground state.", "The gap in r²SCAN+rVV10 is typically 20 to 30% too narrow, by our tests."], "caution": "The crystal's structure or ground state is in some doubt; see the notes after the results.", "values": {"sites": {"Hg": {"Vzz_1e21_V_per_m2": -52.9, "asymmetry": 0.15, "Vzz_axis": "along ⟨100⟩ (towards a neighbouring S)", "isotope": "201Hg", "quadrupole_coupling_size_MHz": 495, "highest_NQR_line_MHz": 248}, "S": {"Vzz_1e21_V_per_m2": -4.96, "asymmetry": 0.0, "isotope": "33S", "quadrupole_coupling_size_MHz": 8.32, "highest_NQR_line_MHz": 4.16}, "Cl": {"Vzz_1e21_V_per_m2": -4.79, "asymmetry": 0.0, "isotope": "35Cl", "quadrupole_coupling_size_MHz": 9.47, "highest_NQR_line_MHz": 4.74}}}, "structure": {"cell": {"a": 8.941}, "sites": [["Hg", "12b", 0.3032, 0, 0.25], ["S", "8a", 0.2681, 0.2681, 0.2681], ["Cl", "8a", 0.0131, 0.0131, 0.0131]], "relaxed_in": "r²SCAN+rVV10", "starting_structure": "a measured one from the Crystallography Open Database"}, "ground_state": {"method": "r²SCAN+rVV10", "program": "dft", "energy_above_hull_meV_per_atom": 0, "magnetic_order": "none"}, "notes_on_the_results": {"notes": ["The remaining notes are on the crystal's structure and ground state.", "Only estimates put some other structures of this formula higher, so one may still be lower. They rest on stored DFT results in the DFT code's r²SCAN, shifted by a fit to the scale of the DFT code's r²SCAN+rVV10. Only the shift depends on structures that a learned potential relaxed."]}, "run_times": {"this_property": ["r²SCAN+rVV10 single point with electric field gradients (14 atoms, 5×5×5 k-mesh): 35 s on 4 vCPUs (Intel Xeon)."]}}